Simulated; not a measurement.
{"formula": "V2FeCoP2", "space_group": "Pmc2_1", "property": "altermagnetism and spin splitting", "method": {"name": "r²SCAN", "program": "dft", "known_error": "Its classing of a given order agreed with a second analysis for all 137 antiferromagnets in our tests, so it is as sure as the calculated order and structure."}, "notes": ["The remaining notes are on the crystal's structure and ground state.", "r²SCAN puts the magnetic metals Cr, Fe and Co too low in energy beside many of their compounds, so one that has been made can seem unstable, most of all where that element is among its competing phases.", "r²SCAN can give a metal moments that are too large, or that the real one lacks, and can choose the wrong order."], "caution": "Some of these results are doubtful; see the notes after them.", "structure": {"cell": {"a": 3.492, "b": 6.631, "c": 5.846}, "sites": [["V", "2a", 0, 0.078, 0], ["V", "2b", 0.5, 0.4258, 0.0522], ["Fe", "2a", 0, 0.31, 0.3884], ["Co", "2b", 0.5, 0.1869, 0.6715], ["P", "2a", 0, 0.374, 0.7594], ["P", "2b", 0.5, 0.1276, 0.2961]], "relaxed_in": "r²SCAN", "starting_structure": "a guess, made by putting other elements into another crystal's structure, and relaxing or resizing it with learned potentials"}, "values": {"is_altermagnet": false, "largest_spin_moment_within_a_sphere_μB": 1.02, "best_other_order_less_best_altermagnet_meV_per_magnetic_atom": -3.6}, "ground_state": {"method": "r²SCAN", "program": "dft", "energy_above_hull_meV_per_atom": 2, "magnetic_order": "antiferromagnetic"}, "notes_on_the_results": {"notes": ["In the calculated order, spins are opposed in all of the Fe–V1 pairs at 2.65 Å and in none at 2.74 Å. An element's sites are numbered as they come in the structure. The real crystal's pattern can be another.", "It isn't an altermagnet, since a translation takes one spin's atoms to the other's, which makes the two spins' bands the same at every k-point. Of the orders that were searched, the best altermagnet lies within 4 meV per magnetic atom of it, which is too close to rank. That compares the best order of each sort on the structure and k-points of the search's rougher runs, and so leaves out what each gains by relaxing."]}}